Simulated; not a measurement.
{"formula": "Co(O2)F2", "space_group": "P2/c", "property": "magnetic ordering temperature, exchange couplings and magnons", "method": {"name": "r²SCAN+U+rVV10 (U = 2.3 eV on Co) fit to collinear orders' energies, with a classical Monte Carlo", "program": "The DFT code and UppASD 6.0.2", "known_error": "On oxides and fluorides with a U it was mostly too low, and came within a quarter of the measured ordering temperature for 7 of 9 in our first test but only 1 of 11 in a second, where it gave 0.1 to 2 times the measured one, and it was far too high for a ferromagnetic iodide."}, "notes": ["These values belong to the calculated collinear order, which may well not be the real one, and another order would have others.", "The couplings are from the energies of collinear orders, with the relaxed crystal held. 21 runs were made, in cells of up to 40 atoms. The k-meshes have 18 to 36 points.", "The Curie–Weiss temperature is much rougher than an ordering temperature, and can have the wrong sign where couplings compete.", "With the same couplings, quantum spins S would have mean-field and Curie–Weiss temperatures (S + 1)/S times as large as these classical ones.", "With a U the couplings and magnons may still be too strong. Classical spins order too low, which can hide that in the temperature.", "The remaining notes are on the crystal's structure and ground state.", "A non-collinear magnetic order, of which none was calculated, may be lower.", "In our tests on oxides, the gap in r²SCAN with a U missed measured ones by 0.5 eV on average, and was about as often too wide as too narrow.", "r²SCAN+U+rVV10 can choose the wrong magnetic order, or give one to a crystal that really has none."], "caution": "Some of these results are doubtful; see the notes after them.", "structure": {"cell": {"a": 7.947, "b": 3.139, "c": 5.452, "beta": 90.72}, "sites": [["Co", "2e", 0, 0.2493, 0.25], ["O", "4g", 0.4241, 0.309, 0.2479], ["F", "4g", 0.1191, 0.25, 0.9188]], "relaxed_in": "r²SCAN+U+rVV10 (U = 2.3 eV on Co)", "starting_structure": "a calculated one from the Alexandria database"}, "values": {"neel_temperature_K": null}, "ground_state": {"method": "r²SCAN+U+rVV10", "program": "dft", "energy_above_hull_meV_per_atom": 8, "magnetic_order": "antiferromagnetic"}, "notes_on_the_results": {"notes": ["The fit is too poor for any of the figures below to be given as a value. Such a misfit comes from couplings of more than two spins, from orbitals that are filled differently in different orders, or from longer couplings than could be fitted.", "They are fitted to E = −Σ J e·e over pairs of unit vectors, so a positive J favours parallel spins. There are 8 couplings, out to 7.9 Å, which take in those of longer bonds. Of the couplings, 6 are too small to tell from none, and taken as none. The fit has no separate term for one bond within that reach, at 6.29 Å, so its coupling is either missing or taken in by others. The fit misses the energies by 250 meV per spin, where those energies span 2000 meV per spin. The spins are Co 2.1 μB, by the orders' net moments.", "The chief couplings in meV, each with the first atom's number of such neighbours: Co–Co −537.9 (2 at 5.45 Å), +334.9 (2 at 7.95 Å).", "All of one atom's couplings add up to: Co −406 meV.", "Cooled in UppASD, the model ends in a spiral or canted state, 1100 meV per spin below this order. In that state the Co–Co pairs at 5.45 Å that are parallel in this order have a mean cosine of −1.00.", "In a classical Monte Carlo (UppASD) the cooled state orders at 2930 K, against 6750 K in mean field. That state isn't the collinear order that was calculated. In one direction its order has next to no stiffness, since its layers or chains are hardly coupled or since couplings cancel, and a lone layer or chain of such spins never quite orders. So the Monte Carlo's figure is only an estimate: the temperature at which the order spreads across the finite sample that was simulated, or across one of its layers. Whether and where the real crystal orders would depend on its anisotropy and on quantum fluctuations, which are left out. The Curie–Weiss temperature is −1570 K for these classical spins.", "The remaining notes are on the crystal's structure and ground state.", "The crystal's relaxation began in space group C2/m with 5 atoms in the primitive cell, and didn't keep that symmetry.", "The crystal holds O₂ or O₃ units that are hardly reduced. They gain from oxygen's fitted energy without having reacted, so it looks more stable than it is."]}, "run_times": {"this_property": ["r²SCAN+U+rVV10 single point, 21 runs (spin-polarised): from 9 s (20 atoms, 36 k-points) to 54 s (40 atoms, 18 k-points) on 16 vCPUs, summing to 10 min.", "UppASD, classical Heisenberg Monte Carlo temperature scan with the model's ground state (4 spins and 8 couplings per cell, supercells of some thousands of spins): 59 s on 16 vCPUs (Intel Xeon).", "Together these used 3.0 vCPU-hours."]}}